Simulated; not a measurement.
{"step": "HCHO* → HCO* + H*", "covered_by": "(Cp)*, 3 in the cell, or 1.9 a nm²", "abbreviations": {"Cp": "cyclopentadienyl, C5H5"}, "face": "Rh(111)", "about": "Part of a network of reactions for the thermal atomic layer deposition of Rh on itself. The slab was cut from the crystal at rev-vdW-DF2's lattice (a = 3.811 Å), and is 6.6 Å thick, with its lowest 50% of atoms held. In rev-vdW-DF2's tests of this slab with Cl, CO and an adatom, a finer k-mesh than the energies' moved an energy of adsorption by up to 0.01 eV (0.6%), a wider cell (where the site was the same) by 0.04 eV (2.1%), and more held layers by 0.06 eV (3.0%), where the percentages are of those energies' mean size. The clean slab has no moment in rev-vdW-DF2, but r²SCAN+rVV10 has a magnetic state that is 3 meV an atom lower, which isn't used.", "method": "Plane-wave PAW DFT in our DFT code. rev-vdW-DF2 made the structures and vibrations, from starts that learned potentials proposed, and r²SCAN+rVV10, optB88-vdW and RPBE are single points on those structures. optB88-vdW is close kin to rev-vdW-DF2, so their agreement shows little. RPBE has no dispersion, so it binds large fragments too weakly, to the slab and to each other. A star marks what is adsorbed. Energies are electronic, with no zero-point energy unless they say so. PET-MAD ran with D3 dispersion. The slab is Rh100, with its lowest 50 atoms held, in a cell of 1.57 nm² by 22.5 Å, with a dipole correction. Its k-mesh is 2×2 shifted for structures and 3×3 for energies, which are extrapolated from a Gaussian smearing of 0.2 eV. Each energy had a search for lower electronic states. rev-vdW-DF2's also tested for a magnet, and the other methods have spin only where it found one. In a bond or a structure the slab's atoms are marked (s) and the layer's (l), and z is from the slab's highest atom under the layer alone. Atoms count as bonded within 1.22 times the sum of their covalent radii plus 0.1 Å, and hollows of different stacking aren't told apart. Wavenumbers are with the slab held still, so by the reduced mass the stretch of a bond to one of its atoms is too low, by up to about half where that atom is much the lighter. The layer is held still too, so the stretch of a heavy atom's bond to one of its light atoms can be several times too low. The layer's copies are spectators, and whatever the equation names is added to them. Every structure has that same count, which stay whole on the slab but are arranged anew, and its energy is taken against the layer alone, as its own search arranged it, which needn't be the lowest way. What is added can squeeze the spectators into the rest of a small cell, which can cost more than on a wide face at this coverage. Only a metal atom that is added, bare or in a complex, may bond to spectators, and not if one of its ligands is their like. Any other bond to one counts as another species, and so as another step. Whether such a layer would form, or last at a process's temperature, isn't tested here. Each reactant and product is at its lowest found, in a cell of its own with the whole layer.", "the_layer_alone_in_rev-vdW-DF2": {"copies_by_their_bonds": {"C to 1 Rh (×5)": 3}}, "search": "The learned potential PET-MAD began 18 scans and 40 guesses with the bonds half made, tried tops in 64 further arrangements of the spectators, and refined the lowest. DFT tried 3 of its lowest paths, and a lower one may exist. Moves between sites, of the spectators too, are taken to be faster than the step.", "known_errors": ["Against 15 barriers of small molecules on Ru, Rh, Ir and NiAl, derived from measurements (three are those of functionals that match molecular beams, one of them RPBE), the mean absolute error was 0.41 eV (46% of the mean size) in rev-vdW-DF2, 0.50 (55%) in r²SCAN+rVV10, 0.35 (39%) in optB88-vdW and 0.16 (18%) in RPBE. On average rev-vdW-DF2 put the 7 from the gas 0.56 eV (77%) too low, the 5 splittings on the surface 0.29 eV (31%) too low and the 3 recombinations 0.28 eV (22%) too high. In rev-vdW-DF2, 29 differences between them of over 0.2 eV (0.87 on average) were 58% off, and 86% had the right sign. So rev-vdW-DF2 missed our pass mark (0.2 eV and 25%, with differences under 50% off and 85% right in sign). RPBE met it. Trends between faces are barely tested. No measured case had a halogen, a precursor or a large ligand, or was on Mo or a silicide.", "That check is of clean faces. Among spectators only two values were checked, water's binding among O on Ru and CO's barrier to burning among O on Rh (with 0.44 of a layer, against the measured 0.5), and the mean absolute error was 0.18 eV (20% of the mean size) in rev-vdW-DF2, 0.33 (37%) in r²SCAN+rVV10, 0.18 (21%) in optB88-vdW and 0.27 (30%) in RPBE. These are too few for a pass.", "A lower arrangement may exist. A fragment that is no step's reactant has seldom had such a start.", "Of 161 random states and tops on covered faces, a search twice as long from another seed found one lower by over 0.1 eV for 29 (18%), by 1.12 eV at most, and only a higher one for 25. It found one for 1 of the 2 that had none.", "In 14 random cases with no spin in the narrower cells, VASP's r²SCAN+rVV10 gave the saddles' heights over their two ends within 0.008 eV of this program's on average (1.0% of their mean size), and 0.04 eV at worst."], "outcome": "The top is a saddle that was converged on DFT's forces, with a negative curvature along its mode. DFT relaxations from its two sides gave the structures before and after it. Those could stop at 0.05 eV/Å, so either may be a shelf and no true minimum.", "top_above_the_reactants_eV": {"covered": {"rev-vdW-DF2": 0.09, "r²SCAN+rVV10": 0.06, "optB88-vdW": 0.17, "RPBE": 0.13, "range": "0.11 eV, 98% of their mean size (0.11 eV without RPBE)"}, "clean": {"rev-vdW-DF2": 0.13, "r²SCAN+rVV10": 0.11, "optB88-vdW": 0.22, "RPBE": 0.14}}, "top_above_the_free_molecule_eV": {"covered": {"rev-vdW-DF2": -1.04, "r²SCAN+rVV10": -1.33, "optB88-vdW": -0.96, "RPBE": -0.12, "range": "1.21 eV, 140% of their mean size (0.37 eV without RPBE)", "signs": "agree"}, "clean": {"rev-vdW-DF2": -1.0, "r²SCAN+rVV10": -1.29, "optB88-vdW": -0.9, "RPBE": -0.21}}, "top_above_the_products_eV": {"covered": {"rev-vdW-DF2": 0.64, "r²SCAN+rVV10": 0.66, "optB88-vdW": 0.62, "RPBE": 0.59, "range": "0.07 eV, 11% of their mean size (0.04 eV without RPBE)"}}, "reaction_energy_eV": {"covered": {"rev-vdW-DF2": -0.55, "r²SCAN+rVV10": -0.6, "optB88-vdW": -0.45, "RPBE": -0.46, "range": "0.15 eV, 29% of their mean size (0.15 eV without RPBE)", "signs": "agree"}}, "rise_of_the_top_from_the_clean_face_eV": {"rev-vdW-DF2": -0.04, "r²SCAN+rVV10": -0.04, "optB88-vdW": -0.06, "RPBE": 0.08, "range": "0.14 eV, of values near zero (0.02 eV without RPBE)", "signs": "differ, but only by RPBE's"}, "rates": {"about": "By transition-state theory, at kT/h over the highest in free energy of the top and the two sides, with no tunnelling, diffusion or count of equivalent paths. Where two fragments meet, a constant is per site, and is to be multiplied by both coverages. The adsorbate's atoms vibrate harmonically on a rigid slab, with imaginary modes and those under 50 cm⁻¹ raised to that, which understates the entropy of what is loosely bound. They leave out the layer's own vibrations and the entropy of its arrangements.", "°C": [200, 300, 400], "forward": {"rev-vdW-DF2_zero_point_change_to_the_top_eV": -0.13, "rev-vdW-DF2_prefactor_over_the_top_at_300_°C_per_s": "7.0e+12", "log10_rate_constant_per_s": {"rev-vdW-DF2": [13.0, 13.1, 13.1], "r²SCAN+rVV10": [13.0, 13.1, 13.1], "optB88-vdW": [12.4, 12.5, 12.6], "RPBE": [12.8, 12.8, 12.9], "range": [0.6, 0.6, 0.5], "range_without_RPBE": [0.6, 0.6, 0.5]}}, "backward": {"rev-vdW-DF2_zero_point_change_to_the_top_eV": 0.01, "rev-vdW-DF2_prefactor_over_the_top_at_300_°C_per_s": "8.9e+12", "log10_rate_constant_per_s": {"rev-vdW-DF2": [5.7, 7.1, 8.0], "r²SCAN+rVV10": [5.1, 6.6, 7.6], "optB88-vdW": [6.1, 7.3, 8.2], "RPBE": [6.5, 7.6, 8.4], "range": [1.4, 1.0, 0.8], "range_without_RPBE": [1.0, 0.7, 0.6]}}, "from_the_gas": {"about": "Of an ideal gas that is trapped at every collision, and then either leaves or takes this step, on 15 sites a nm². It assumes a free way to where the path begins, which may be a ready hole in the layer, so the real chance may be orders of magnitude lower.", "collisions_per_site_and_s_at_10_Pa": [15000.0, 13000.0, 12000.0], "log10_chance_per_collision_if_the_way_in_is_free": {"rev-vdW-DF2": [0.0, 0.0, 0.0], "r²SCAN+rVV10": [0.0, 0.0, 0.0], "optB88-vdW": [0.0, 0.0, 0.0], "RPBE": [-2.4, -2.7, -2.8], "range": [2.4, 2.7, 2.8], "range_without_RPBE": [0.0, 0.0, 0.0]}}}, "in_rev-vdW-DF2": {"apart": {"HCHO*": "C to 1 Rh; O to 2 Rh", "HCO*": "C to 2 Rh; O to 1 Rh", "H*": "H to 3 Rh"}, "along_the_path": {"before": {"eV_against_the_top_on_the_structures_mesh": -0.01, "parting_C1–H3_Å": 1.26, "bonded": "C to 2 Rh; H to 1 Rh; O to 1 Rh"}, "top": {"eV_against_the_top_on_the_structures_mesh": 0.0, "parting_C1–H3_Å": 1.39, "bonded": "C to 2 Rh; H to 1 Rh; O to 1 Rh"}, "after": {"eV_against_the_top_on_the_structures_mesh": -0.68, "parting_C1–H3_Å": 2.99, "bonded": "C to 2 Rh; H to 3 Rh; O to 1 Rh"}}, "at_the_top": {"bonds_to_the_slab_Å": {"C1–Rh(s)": [2.12, 2.19], "H3–Rh(s)": [1.66], "O4–Rh(s)": [2.09]}, "own_bonds_Å": {"C1–H2": 1.11, "C1–H3": 1.39, "C1–O4": 1.32}, "bader_charge_e": -0.49, "bader_charges_e": {"C1": 0.49, "H2": 0.05, "H3": -0.02, "O4": -1.01}, "work_function_eV": {"the_layer_alone": 4.02, "with_it": 4.04}, "wavenumbers_cm-1": "414i 183 221 298 345 508 739 967 1170 1206 1769 2844", "to_the_nearest_spectators_Å": ["H2–H(l) 2.35", "O4–H(l) 2.53", "O4–H(l) 2.55"], "structure_Å": "C1 0.00 0.00 1.56; H2 -0.76 0.07 2.36; H3 0.28 1.36 1.59; O4 1.07 -0.71 1.86; Rh(s) -0.98 -0.89 -0.10; Rh(s) 0.33 1.42 -0.08; Rh(s) 1.73 -0.94 -0.12; H(l) -1.54 -2.15 2.42; H(l) 2.68 1.15 2.44; H(l) 1.58 -3.16 2.34"}}, "notes": ["Some of the clean face's values are from a cell of another width."], "doubts": ["The barrier to getting through the layer from the gas has no estimate here, and may be what limits this step."], "run_times": ["a search for a fragment's layers with the learned potential PET-MAD (160 atoms): 1,438 s on 16 vCPUs (AMD EPYC).", "anneals by molecular dynamics, and relaxations with a learned potential, and not DFT (130 atoms): 100 s on one shared H100.", "relaxations with a learned potential, and not DFT (130 atoms): 1 s on one shared H100.", "rev-vdW-DF2 relaxation of a slab in our DFT code, 4 runs (130 atoms): 118 to 147 s each on 16 vCPUs (AMD EPYC).", "rev-vdW-DF2 single point on a slab in our DFT code, with a search for lower electronic states, 4 runs (130 to 134 atoms): 82 to 1,122 s each on 16 vCPUs (AMD EPYC, Intel Xeon).", "a search for a fragment's poses with the learned potential PET-MAD (104 atoms): 152 s on 16 vCPUs (Intel Xeon).", "a search for a step's saddles with the learned potential PET-MAD, 2 runs (104 to 134 atoms): 1,037 to 1,242 s each on 16 vCPUs (AMD EPYC, Intel Xeon).", "a search for a fragment's poses among spectators with the learned potential PET-MAD (134 atoms): 831 s on 16 vCPUs (Intel Xeon).", "rev-vdW-DF2 search for a saddle and its ends in our DFT code, with the learned potential PET-MAD choosing the steps (134 atoms): 1,248 s on 16 vCPUs (AMD EPYC).", "r²SCAN+rVV10 single point on a slab in our DFT code, with a search for lower electronic states, 2 runs (130 to 134 atoms): 412 to 442 s each on 16 vCPUs (AMD EPYC).", "optB88-vdW single point on a slab in our DFT code, with a search for lower electronic states, 2 runs (130 to 134 atoms): 107 to 140 s each on 16 vCPUs (AMD EPYC).", "RPBE single point on a slab in our DFT code, with a search for lower electronic states, 2 runs (130 to 134 atoms): 94 to 123 s each on 16 vCPUs (AMD EPYC, Intel Xeon).", "rev-vdW-DF2 force constants of an adsorbate by finite differences in our DFT code (134 atoms): 688 s on 16 vCPUs (AMD EPYC)."]}